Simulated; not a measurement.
{"molecule": "ZnCl(O2CH)", "what": "The cross section and rate for the ionisation of chloro(formato)zinc by electrons, with its polarisability, in the gas", "formula": "CHClO2Zn", "ligands": {"O2CH": "formato"}, "about": "Each species is calculated as one molecule in vacuum, in its lowest form found. Molecules are chosen to fill series, and some have never been made.", "series": ["The ions of Zn(O2CH)X, in the gas", "The ions of ZnClX, in the gas", "The ions of ZnCl₂₋ₙ(O2CH)ₙ, in the gas"], "method": {"structure": "The lowest form found of the neutral, a singlet, from starts that the learned potential OrbMol-v2 proposed. It was relaxed in ωB97X-D3(BJ), in PySCF.", "cross_section": "The binary-encounter-Bethe (BEB) model of Kim and Rudd (Phys. Rev. A 50, 3954), a formula with no fitted constant, on the binding and kinetic energies of Hartree–Fock orbitals from PySCF 2.15.1. Those are in def2-TZVP. The level with the largest share (82%) of the orbital that ωB97X-D3(BJ)'s ion lacks is moved to ωB97M-V's vertical ionisation energy, as is any that lies above that, and the others keep Hartree–Fock's energies, which are often too deep. The rates depend strongly on those levels, so they're rougher than the peak. It's the total over all the ions that a collision gives, but leaves out excitation followed by autoionisation. Orbitals of like energies are listed together. Atoms beyond Ne have that basis uncontracted, and SBKJC core potentials, after Huo and Kim (Chem. Phys. Lett. 319, 576). Ionisation from those cores is left out.", "on_G₀W₀'s_levels": "The same sum, on ωB97X-D3(BJ)'s orbitals in that basis, with their binding energies from PySCF's G₀W₀ (density-fitted, by analytic continuation), and with no level moved. Each estimates a band of the photoelectron spectrum, without spin–orbit coupling, though beyond about 20 eV a real band often breaks up into satellites. Levels that DFT puts deeper than 40 eV only keep DFT's energies, and are marked so. A level's make-up is Löwdin's, in the free atoms' orbitals.", "dipole_and_polarisability": "ωB97M-V without its VV10 term, in PySCF, with all electrons in x2c-TZVPPall and diffuse functions. The polarisability is the electronic part alone, from the dipole in small static fields."}, "checks_against_measurements": ["On 13 measured peak cross sections of main-group molecules (etchants, CO2 and halides of Si, Ga, Ge and Sn), BEB on Hartree–Fock's levels is off by a mean of 1.54 Å² (20.6%), and it misses the limits that were set beforehand (20% in values, 50% in their differences, and 85% of those with the right sign). Its mean signed error is -9.8%, and its largest is 3.71 Å². Its differences between related molecules are 38% off, and 10 of the 11 that are clearly not zero have the right sign. On those 13, BEB on G₀W₀'s levels is off by 22.7%, and misses the limits too. On 7 more (alcohols, oxides of nitrogen and C2H2), which are too few to judge, the two are off by 12.5% and 20.6%, or 16.1% and 19.5% with a rough value for SiMe4.", "The rates, and the cross sections away from the peak, aren't checked.", "On 240 measured photoelectron bands up to 20 eV, of 50 small closed-shell molecules with no metal (matched in order), G₀W₀ is off by a mean of 0.24 eV (1.6%) and at most 1.0 eV, which passes the limit of 3% that was set beforehand. On 58 measured first bands of closed shells, many with heavy atoms, G₀W₀ is off by a mean of 0.15 eV (1.3%) and at most 0.5 eV, which passes the limit of 3% that was set beforehand. Radicals' aren't checked.", "On 16 measured polarisabilities (of hydrides, halides, three metallocenes and OsO4), ωB97M-V is off by a mean of 0.31 Å³ (3.6%), which passes the limit of 6% that was set beforehand, as do its trends. It had no case like this one, so this counts as unchecked."], "vertical_ionisation_energy_eV": {"ωB97M-V": 11.37, "PBE0-D3(BJ)": 10.92, "r²SCAN-D4": 10.57, "B2GP-PLYP-D3(BJ)": 11.43, "CCSD(T)": 11.45}, "Hartree–Fock_orbitals_[binding_eV,kinetic_eV,electrons]": [[12.1, 30.0, 2, "moved to the ionisation energy"], [12.2, 25.6, 2], [13.3, 34.6, 2], [13.3, 62.7, 2], [13.6, 70.7, 2], [14.7, 49.1, 2], [17.4, 51.6, 2], [18.5, 73.9, 2], [19.8, 73.0, 2], [22.8, 215.9, 2], [23.2, 289.7, 8], [23.7, 125.9, 2], [28.9, 22.1, 2], [36.9, 77.7, 2], [40.2, 67.7, 2], [107.7, 151.0, 6], [159.9, 79.1, 2], [310.5, 436.1, 2], [560.2, 794.5, 4]], "BEB_cross_section_Å²": {"12 eV": 0.0618, "15 eV": 0.869, "20 eV": 2.69, "30 eV": 5.61, "50 eV": 8.46, "70 eV": 9.39, "100 eV": 9.57, "200 eV": 8.26, "500 eV": 5.33, "1000 eV": 3.39}, "its_peak": {"eV": 90, "Å²": 9.59}, "BEB_rate_coefficient_for_Maxwellian_electrons_m³_per_s": {"kT = 2 eV": {"value": 1.1e-16, "with_the_methods'_highest_and_lowest_ionisation_energies": [1.1e-16, 1.5e-16]}, "kT = 3 eV": {"value": 1.2e-15, "with_the_methods'_highest_and_lowest_ionisation_energies": [1.2e-15, 1.4e-15]}, "kT = 5 eV": {"value": 9.4e-15, "with_the_methods'_highest_and_lowest_ionisation_energies": [9.3e-15, 1e-14]}, "kT = 10 eV": {"value": 5.6e-14, "with_the_methods'_highest_and_lowest_ionisation_energies": [5.5e-14, 5.8e-14]}}, "on_G₀W₀'s_levels": {"G₀W₀_levels_[binding_eV,kinetic_eV,electrons,make-up]": [[11.5, 51.5, 2, "73% Cl 3p, 22% O 2p"], [11.7, 29.5, 2, "97% Cl 3p"], [12.2, 59.8, 2, "73% O 2p, 24% Cl 3p"], [12.3, 66.9, 2, "99% O 2p"], [12.6, 44.6, 2, "55% Cl 3p, 31% O 2p"], [13.8, 51.0, 2, "34% O 2p, 26% Cl 3p"], [16.0, 69.7, 2, "56% O 2p, 34% C 2p"], [16.5, 110.9, 2, "62% O 2p"], [17.3, 143.7, 2, "37% O 2p, 33% Zn 3d"], [18.6, 291.3, 6, "96% Zn 3d"], [18.7, 198.2, 2, "59% Zn 3d, 23% O 2p"], [18.9, 241.7, 2, "79% Zn 3d"], [21.2, 50.9, 2, "24% C 2p, 23% O 2p"], [24.7, 18.5, 2, "92% Cl 3s"], [31.3, 79.1, 2, "69% O 2s, 27% C 2p"], [34.4, 68.0, 2, "55% O 2s, 24% C 2s"], [91.7, 150.3, 6, "100% Zn 3p", "DFT's"], [139.0, 78.7, 2, "100% Zn 3s", "DFT's"], [283.9, 435.5, 2, "99% C 1s", "DFT's"], [523.9, 793.8, 4, "100% O 1s", "DFT's"]], "BEB_cross_section_Å²": {"12 eV": 0.0599, "15 eV": 1.07, "20 eV": 3.04, "30 eV": 6.24, "50 eV": 9.36, "70 eV": 10.4, "100 eV": 10.6, "200 eV": 9.27, "500 eV": 6.03, "1000 eV": 3.85}, "its_peak": {"eV": 93, "Å²": 10.6}, "BEB_rate_coefficient_for_Maxwellian_electrons_m³_per_s": {"kT = 2 eV": 1.4e-16, "kT = 3 eV": 1.4e-15, "kT = 5 eV": 1.1e-14, "kT = 10 eV": 6.2e-14}, "agreement": "Its first level, at 11.50 eV, is 1% above ωB97M-V's vertical ionisation energy. Its peak is 11% above that on Hartree–Fock's levels, and its rate at kT = 3 eV is 16% above theirs."}, "in_ωB97M-V": {"dipole_moment_D": 2.51, "mean_polarisability_Å³": 7.9}, "atoms_in_ωB97X-D3(BJ)_Å": "Zn 0.000 0.000 0.000; Cl -0.203 -0.678 -1.976; O -0.675 1.238 1.462; C 0.225 0.755 2.203; O 1.005 -0.133 1.760; H 0.330 1.108 3.235", "run_times": ["ωB97X-D3(BJ) relaxations of a neutral species, with its vibrations, and its single points in four functionals and with spin–orbit coupling, and its ions at that structure, its Hartree–Fock orbitals and its dipole in small fields, in PySCF (6 atoms): 450 s on 4 vCPUs (AMD EPYC).", "ωB97X-D3(BJ) single points of a neutral and its cation, with the neutral's Hartree–Fock orbitals and G0W0 levels, in PySCF (6 atoms): 38 s on 4 vCPUs (AMD EPYC)."]}